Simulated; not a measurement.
{"formula": "Sr3Mn2O5Cl2", "space_group": "I4/mmm", "property": "optical response and colour of a metal", "method": {"name": "r²SCAN+U (U = 1.7 eV on Mn)", "program": "dft", "known_error": "In our tests on 21 metals, its reflectance near 633 nm missed the measured one by 4 percentage points in the median, but by 19 to 28 in copper, TiN and AuAl₂, and in an earlier test by 38 in VN."}, "notes": ["The spectrum is that of independent particles, without local fields or spin–orbit coupling. The free electrons' damping isn't calculated, but taken as 0.1 eV. The transitions between bands are smeared by 0.1 eV, and their lifetimes, which would smooth peaks and dips, are left out.", "A reflectance is a flat surface's at normal incidence, and the colour is that of its mirror reflection in daylight. They and ε are means over polarisations. The film is free-standing and has that mean ε, and the sunlight is AM1.5G. The sphere is far smaller than the wavelength, and a value for a range is a mean over photon energy. The dip is the lowest clear local minimum from 390 to 750 nm, and its place is only rough.", "These are the figures of the magnetic order that is given, and can change much with that order. The plasma energy and colour can be far off if the moments are false.", "The lowest plasmon is taken as the first energy at which ε₁ rises through zero with an ε₂ under 2, or under 5 if that zero is sharp. The strongest peak of energy loss can lie far higher.", "The remaining notes are on the crystal's structure and ground state.", "r²SCAN+U can choose the wrong magnetic order, or give one to a crystal that really has none."], "caution": "The crystal's structure or ground state is in some doubt; see the notes after the results.", "structure": {"cell": {"a": 3.955, "c": 23.821}, "sites": [["Sr", "2a", 0, 0, 0], ["Sr", "4e", 0, 0, 0.1553], ["Mn", "4e", 0, 0, 0.4195], ["O", "2b", 0, 0, 0.5], ["O", "8g", 0, 0.5, 0.0887], ["Cl", "4e", 0, 0, 0.2963]], "relaxed_in": "r²SCAN+U (U = 1.7 eV on Mn)", "starting_structure": "a guess, made by putting other elements into another crystal's structure, and relaxing or resizing it with learned potentials"}, "values": {"unscreened_plasma_energy_of_free_electrons_eV": 1.97, "least_unscreened_plasma_energy_over_polarisations_eV": 0.09, "polarisation_of_plasmon_and_onset": "across c", "lowest_plasmon_eV": 1.47, "interband_onset_eV": null, "width_of_clear_window_above_plasmon_eV": 0.27, "reflectance_percent": {"450 nm": 11, "550 nm": 9, "633 nm": 21, "650 nm": 22}, "permittivity_at_633_nm": {"ε1": 0.77, "ε2": 3.0}, "dip_in_reflectance": {"wavelength_nm": 400, "reflectance_percent": 5}, "interband_ε2": {"0.5 eV": 3.5, "0.75 eV": 5.3, "1 eV": 4.2, "1.25 eV": 1.3, "1.5 eV": 0.11, "2 eV": 2.3, "3 eV": 0.86, "5 eV": 1.3}, "colour_CIELAB": {"L*": 39, "a*": 9, "b*": 0, "C*": 9}, "sunlight_absorbed_by_an_opaque_piece_percent": 76, "daylight_through_a_10_nm_film_percent": 81, "width_of_hyperbolic_range_eV": 0.38, "absorption_of_a_small_sphere_in_water_um2_per_um3": {"400 to 700 nm": 12, "700 to 1350 nm": 13}, "mean_interband_ε2_from_800_to_2500_nm": 2.9}, "ground_state": {"method": "r²SCAN+U", "program": "dft", "energy_above_hull_meV_per_atom": 1, "magnetic_order": "ferromagnetic", "kind_of_order_is_decided_in_this_method": false}, "notes_on_the_results": {"notes": ["The free electrons' plasma energy is 1.97 eV (2.4 across c and 0.1 along c). The plasmon is given for light polarised across c, where the crystal conducts best. With the transitions between bands, the lowest plasmon lies at 1.47 eV, where that polarisation's ε₁ rises through zero and ε₂, with the free electrons' part, is 0.39. By axis, the lowest plasmons are: 1.47 eV across c and 2.03 eV along c.", "Up to 8 eV, the mean ε₂ of the transitions between bands has local peaks of 5.3 at 0.8 eV, 6.1 at 1.8 eV, 0.65 at 3.9 eV and 2.9 at 5.6 eV. For light polarised across c, the ε₂ of the transitions between bands is already over 1 at 0.3 eV, the lowest energy that is looked at, so no onset is given. But it falls under 1 higher up. Counting only energies below 5 eV, it stays there longest from 2.87 eV, and that stretch ends at 4.72 eV. It stays under 1 from the plasmon up to 1.75 eV, which is a clear window of 0.27 eV.", "At 633 nm, by axis, ε is 2.3 + 1.7i across c and −2.2 + 5.7i along c. Depending on the polarisation, it reflects 9% across c and 43% along c, a contrast of 34 points.", "Between 0.5 and 5 eV, a small sphere of it in water absorbs with its most prominent peak at 1.27 eV, where its cross-section for each volume is 33 μm² per μm³ and ε is −2.3 + 2.0i for the polarisation that absorbs most. The sphere's plasmon needs ε₁ near −3.5 and a small ε₂.", "From 0.3 eV, the lowest energy that is looked at, to 0.68 eV the crystal is hyperbolic: ε₁ is negative for one polarisation and positive for another, and in both larger in size than ε₂. The loss matters least at 0.34 eV, where ε is −38 + 18i across c and 8.7 + 0.98i along c. Its upper end is set by the negative ε₁, and just beyond it ε is −5.8 + 5.9i across c. The next widest such range is from 1.20 to 1.42 eV.", "The remaining notes are on the crystal's structure and ground state.", "The magnetic order is undecided, since the lowest states are too close to rank with confidence.", "The Mn ions lie on a symmetry axis and, by a rough count from the net moment, may have their d level partly filled, and no run started from a Jahn–Teller distortion that alternates from ion to ion. So r²SCAN+U could have missed a gap that needs such a distortion, or an order of the orbitals or charges.", "The crystal comes out as a metal with its U, which suits insulators: a U favours moments, and an order of charges or orbitals that would open a gap can be missed."]}, "run_times": {"this_property": ["r²SCAN+U single point with independent-particle optics (12 atoms, 675 k-points, 140 bands, k·p interpolation between the k-points, spin-polarised): 93 s on 16 vCPUs (Intel Xeon)."]}}